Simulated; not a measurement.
{"material": "amorphous Si₈₀H₁₅C₅ at 2.215 g/cm³", "family": "covalent amorphous films", "design": {"base": "Si", "second": "C", "second_percent": 5, "third": "H", "third_percent": 15, "fourth": null, "fourth_percent": 0, "packing": 97}, "nominal_atomic_percent": {"C": 5.0, "H": 15.0, "Si": 80.0}, "method": "One cell of this glass, which learned potentials quenched from the melt and DFT then relaxed. One cell's values scatter about the glass's. Springs hindered gas molecules from forming while it was hot, and where there is Si they also hinder any O from bonding to C or H. The density is an input. So fast a quench leaves far more dangling bonds than a real film has, and the composition may really crystallise or unmix. VASP then calculated the cells in r²SCAN+rVV10 at one k-point, without spin. A cell counts as relaxed if no force is over 0.15 eV/Å. A learned potential proposes how the ions follow a strain or a field, and directions in which it slides are pinned. That can leave one cell's modulus a fifth too high. The moduli are Voigt's averages, an upper bound. Neighbours are counted within 0.4 Å of the sum of their covalent radii but not across four-membered rings, and their means are over the atoms other than hydrogen. The mean bond length averages each kind of bond's median, and leaves out bonds to hydrogen. The formation energy is from the elements' crystals and molecules, whose runs had their own cutoff and k-meshes, with no correction. The electrons' responses are plain r²SCAN's. The spectrum is of independent electrons on a finer mesh, with the empty bands raised by HSE06's shift. The index is at 633 nm, from ε∞ in a finite field, with that spectrum's dispersion. A defect's absorption can pull a cell's index below √ε∞.", "check_against_measurements": {"summary": "Against measurements on deposited films, at their measured densities, this method's mean error, and its root-mean-square error in a change, were: Young's modulus 15% high and 31% (9 cases, and 4 with no value); index 31% high and 76% (10 cases, and 7 with no value); dielectric constant κ 4% low and 23% (13 cases, and 1 with no value). Over amorphous materials of all sorts, they were 1% high and 2% for 50 bond lengths, and 1% high and 13% for 53 coordination numbers. The index did no better than predicting no change. No formation energy or thermal conductivity was compared.", "properties": {"Young's modulus": {"bar": "missed, with an error in a change of 31%, against a bar of 22% and 143% for predicting no change", "least_change_taken_as_resolved": "37%"}, "dielectric constant κ": {"bar": "missed, with an error in a change of 23%, against a bar of 15% and 40% for predicting no change", "least_change_taken_as_resolved": "27%"}, "mean bond length": {"bar": "missed, with an error in a change of 2.7% among films, against a bar of 2% and 22% for predicting no change", "least_change_taken_as_resolved": "4%"}, "mean coordination number": {"bar": "missed, with an error in a change of 13% (15% among films), against a bar of 10% and 69% for predicting no change", "least_change_taken_as_resolved": "17%"}}, "failed": {"refractive index": "an error in a change of 76%, against a bar of 3.5% and 18% for predicting no change"}}, "atoms_in_the_cell": {"C": 5, "H": 18, "Si": 92}, "density_g_per_cm3": 2.215, "youngs_modulus_gpa": 95.516, "mean_coordination": 4.052, "mean_bond_length_angstrom": 2.323, "formation_energy_ev_per_atom": 0.241, "pressure_gpa": 1.54, "bulk_modulus_gpa": 65.175, "shear_modulus_gpa": 38.032, "hse06_gap_between_levels_at_gamma_ev": 0.555, "failures": ["It gave no response to a field. Its ε∞ was very uneven or far too large, as a level in the gap can make it, and is left out."], "structure_from_the_learned_potential": {"cubic_cell_side_angstrom": 12.59, "positions_angstrom": {"C": [[1.438, 12.478, 8.033], [3.093, 1.131, 11.055], [0.988, 6.676, 6.986], [2.387, 0.639, 5.068], [3.482, 5.639, 4.805]], "H": [[4.599, 11.381, 9.867], [1.134, 0.927, 8.152], [2.113, 0.714, 10.829], [2.998, 2.196, 11.261], [0.723, 11.84, 8.555], [4.088, 4.457, 11.856], [5.738, 2.345, 11.592], [1.1, 3.305, 9.636], [0.928, 6.182, 7.973], [3.764, 0.995, 10.206], [2.408, 12.355, 8.518], [2.437, 8.098, 11.022], [4.454, 11.215, 8.004], [2.611, 3.122, 8.58], [12.338, 11.76, 11.416], [4.326, 4.27, 9.161], [1.308, 11.082, 12.396], [3.506, 0.626, 11.929]], "Si": [[6.47, 1.751, 0.159], [4.951, 10.083, 10.5], [12.271, 9.054, 1.927], [7.256, 8.668, 0.06], [3.641, 8.236, 9.915], [6.623, 8.658, 9.527], [11.633, 9.656, 6.223], [6.303, 5.707, 6.858], [11.641, 4.478, 5.119], [11.031, 10.126, 3.559], [9.44, 5.965, 10.751], [8.077, 0.023, 9.845], [2.091, 7.956, 0.085], [11.081, 1.026, 4.528], [2.21, 8.823, 4.228], [8.839, 1.464, 4.655], [2.737, 5.949, 6.56], [6.255, 8.022, 7.309], [7.599, 7.451, 3.207], [5.567, 5.082, 9.077], [8.683, 5.055, 0.206], [9.569, 12.067, 0.365], [1.606, 12.513, 3.452], [8.537, 2.788, 0.123], [8.724, 8.238, 7.177], [10.169, 11.864, 9.084], [10.381, 6.893, 8.097], [10.255, 4.295, 3.296], [10.545, 2.99, 9.366], [6.838, 0.03, 7.851], [1.787, 2.41, 5.516], [12.0, 5.848, 10.72], [4.988, 10.57, 2.28], [7.336, 12.238, 12.084], [12.454, 4.645, 1.222], [4.253, 0.54, 5.294], [8.9, 7.092, 5.128], [4.496, 11.124, 6.528], [0.754, 8.514, 7.565], [12.473, 3.57, 10.441], [5.733, 6.929, 0.259], [0.419, 7.508, 3.484], [12.438, 2.56, 0.024], [1.583, 11.957, 6.232], [10.473, 5.729, 1.438], [10.739, 8.936, 11.162], [1.44, 10.022, 0.832], [5.407, 6.862, 10.527], [3.797, 7.909, 7.571], [2.925, 3.564, 7.201], [6.166, 9.718, 5.752], [11.829, 6.374, 6.358], [8.48, 5.014, 6.202], [5.5, 0.05, 3.339], [7.859, 11.333, 6.09], [8.706, 8.872, 1.796], [11.05, 7.932, 4.721], [5.87, 10.493, 0.026], [12.091, 2.356, 6.07], [5.672, 8.698, 3.696], [2.685, 10.565, 2.683], [1.106, 1.743, 1.914], [1.074, 5.934, 12.346], [2.536, 9.693, 6.395], [0.545, 5.158, 3.388], [6.655, 2.335, 7.548], [10.964, 11.23, 11.221], [8.669, 2.229, 10.488], [3.099, 4.785, 0.339], [7.342, 3.671, 9.28], [3.786, 7.201, 3.72], [3.702, 6.859, 1.34], [10.777, 1.322, 7.862], [9.183, 11.029, 2.463], [12.001, 7.847, 9.493], [12.309, 11.659, 4.765], [3.068, 3.078, 1.978], [11.484, 2.28, 2.681], [7.008, 5.69, 1.705], [10.409, 1.618, 0.75], [9.317, 4.8, 8.544], [5.12, 4.755, 5.052], [5.238, 2.076, 2.128], [4.85, 2.696, 6.183], [8.562, 8.218, 10.745], [6.259, 3.994, 3.128], [2.513, 4.185, 3.977], [9.675, 10.381, 7.27], [10.617, 8.008, 0.785], [8.263, 3.655, 4.263], [8.648, 1.358, 6.908], [7.74, 12.229, 3.894]]}}, "structure_relaxed_by_dft": {"cubic_cell_side_angstrom": 12.59, "positions_angstrom": {"C": [[1.394, 12.386, 8.082], [3.115, 1.106, 11.122], [1.025, 6.563, 7.052], [2.425, 0.597, 5.132], [3.476, 5.63, 4.81]], "H": [[4.651, 11.446, 9.851], [1.077, 0.838, 8.187], [2.143, 0.687, 10.854], [2.993, 2.152, 11.411], [0.639, 11.744, 8.551], [4.097, 4.453, 11.906], [5.74, 2.449, 11.56], [1.073, 3.251, 9.554], [0.954, 5.997, 8.004], [3.796, 1.049, 10.27], [2.332, 12.257, 8.633], [2.463, 8.13, 11.165], [4.007, 11.283, 7.91], [2.751, 3.131, 8.624], [12.316, 11.802, 11.335], [4.343, 4.309, 9.136], [1.292, 11.161, 12.44], [3.533, 0.542, 11.961]], "Si": [[6.425, 1.793, 0.126], [4.907, 10.108, 10.451], [12.253, 9.089, 1.94], [7.273, 8.686, 0.038], [3.572, 8.261, 9.845], [6.631, 8.695, 9.56], [11.731, 9.551, 6.259], [6.376, 5.757, 6.857], [11.56, 4.42, 5.155], [10.91, 10.134, 3.533], [9.427, 5.907, 10.774], [8.024, 0.007, 9.836], [2.066, 8.003, 0.149], [11.096, 0.941, 4.527], [2.161, 8.778, 4.235], [8.851, 1.495, 4.524], [2.779, 5.952, 6.58], [6.394, 8.094, 7.355], [7.589, 7.481, 3.224], [5.585, 5.119, 9.065], [8.67, 5.049, 0.226], [9.526, 12.121, 0.211], [1.609, 12.49, 3.502], [8.511, 2.779, 0.167], [8.806, 8.242, 7.122], [10.106, 11.845, 9.009], [10.421, 6.847, 8.038], [10.233, 4.294, 3.284], [10.496, 2.982, 9.375], [6.804, 0.025, 7.848], [1.791, 2.375, 5.59], [12.009, 5.796, 10.757], [4.97, 10.559, 2.271], [7.257, 12.27, 12.03], [12.476, 4.637, 1.227], [4.314, 0.612, 5.27], [8.948, 7.068, 5.084], [4.975, 11.555, 6.818], [0.771, 8.408, 7.621], [12.474, 3.52, 10.405], [5.717, 6.978, 0.227], [0.38, 7.492, 3.466], [12.432, 2.56, 0.006], [1.641, 11.862, 6.292], [10.484, 5.707, 1.43], [10.751, 8.925, 11.16], [1.41, 10.075, 0.853], [5.367, 6.909, 10.498], [3.896, 7.938, 7.53], [2.979, 3.561, 7.222], [6.158, 9.808, 5.821], [11.896, 6.345, 6.319], [8.538, 4.975, 6.146], [5.516, 0.057, 3.304], [8.001, 11.335, 5.933], [8.71, 8.883, 1.792], [11.079, 7.945, 4.731], [5.838, 10.482, 12.583], [12.064, 2.31, 6.074], [5.665, 8.736, 3.753], [2.668, 10.544, 2.722], [1.082, 1.736, 1.948], [1.078, 5.968, 12.374], [2.494, 9.564, 6.42], [0.501, 5.123, 3.42], [6.635, 2.35, 7.617], [10.955, 11.235, 11.129], [8.63, 2.227, 10.512], [3.102, 4.83, 0.37], [7.385, 3.747, 9.304], [3.776, 7.207, 3.727], [3.709, 6.908, 1.361], [10.663, 1.318, 7.836], [9.215, 11.091, 2.283], [11.997, 7.774, 9.514], [12.34, 11.562, 4.783], [3.033, 3.097, 2.007], [11.451, 2.229, 2.699], [6.977, 5.726, 1.682], [10.401, 1.621, 0.732], [9.332, 4.817, 8.536], [5.159, 4.812, 5.045], [5.189, 2.081, 2.09], [4.907, 2.749, 6.152], [8.59, 8.191, 10.724], [6.203, 4.02, 3.073], [2.481, 4.161, 4.022], [9.75, 10.373, 7.176], [10.625, 7.998, 0.789], [8.218, 3.686, 4.177], [8.56, 1.437, 6.77], [7.79, 12.242, 3.746]]}}, "run_times": ["melt and quenches on learned NEPs in LAMMPS, and an anneal on PET-MAD-S 1.6, 6 runs (110 to 115 atoms): 5,426 to 6,006 s each on 4 vCPUs (AMD EPYC).", "r²SCAN+rVV10 relaxation in VASP, 6 runs (110 to 115 atoms): 467 to 997 s each on 16 vCPUs (AMD EPYC, Intel Xeon).", "r²SCAN response to a field in VASP, 4 runs (110 to 115 atoms): 1,553 to 2,726 s each on 16 vCPUs (AMD EPYC).", "r²SCAN+rVV10 force constants in VASP, 4 runs (110 to 115 atoms): 657 to 1,282 s each on 16 vCPUs (AMD EPYC).", "r²SCAN+rVV10 elastic constants in VASP, 6 runs (110 to 115 atoms): 757 to 1,600 s each on 16 vCPUs (AMD EPYC, Intel Xeon).", "HSE06 levels in VASP, 4 runs (110 to 115 atoms): 99 to 153 s each on 16 vCPUs (AMD EPYC, Intel Xeon).", "r²SCAN optical spectrum in VASP, 4 runs (110 to 115 atoms): 728 to 1,212 s each on 16 vCPUs (AMD EPYC)."]}